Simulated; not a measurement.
{"material": "amorphous Hf₅₅Zr₂₉Si₁₆ oxide", "nominal_atomic_percent": {"Hf": 18.33, "O": 66.67, "Si": 5.33, "Zr": 9.67}, "how_its_cells_were_made": "The learned potential PET-MAD-S 1.6 cooled 6 melts of about 100 atoms (starting temperature 4200 to 4500 K) at 93 to 99 K/ps, with its pressure corrected to DFT's, to 45% of their starting temperature, and then to 300 K in a few ps. VASP, in r²SCAN+rVV10 without spin, then relaxed each glass's atoms and volume at 0 K. Springs kept the hot anions from pairing. So fast a quench leaves more disorder than a real glass has, and the composition may really crystallise or unmix.", "cell": "Number 2 of 6. One cell's values scatter about the glass's.", "atoms_in_the_cell": {"Hf": 18, "O": 66, "Si": 6, "Zr": 9}, "structure": {"method": "A learned potential's quench, last relaxed in r²SCAN+rVV10 by our DFT code.", "cubic_cell_side_angstrom": 10.75, "positions_angstrom": {"Hf": [[3.45, 9.01, 6.6], [9.09, 5.46, 2.69], [6.98, 8.97, 8.32], [5.67, 6.74, 6.2], [3.47, 6.44, 3.66], [8.72, 7.0, 5.56], [1.57, 10.55, 3.38], [3.07, 2.92, 2.96], [0.99, 6.17, 8.29], [0.43, 1.33, 8.22], [9.3, 9.2, 2.96], [9.95, 2.23, 2.95], [7.42, 1.44, 8.22], [3.76, 1.33, 7.79], [5.05, 2.1, 10.46], [9.57, 7.79, 10.29], [0.39, 8.77, 6.63], [9.53, 3.92, 8.98]], "O": [[6.33, 3.65, 0.92], [2.92, 10.17, 8.22], [3.22, 1.28, 9.99], [6.13, 3.02, 8.78], [4.41, 0.21, 6.15], [9.39, 2.02, 7.65], [10.03, 5.84, 9.57], [7.35, 1.91, 6.14], [10.41, 8.26, 8.56], [4.42, 5.24, 5.27], [0.83, 0.22, 9.81], [2.31, 6.73, 1.84], [4.27, 3.04, 6.81], [8.22, 1.28, 2.44], [7.96, 4.25, 7.5], [5.54, 5.52, 7.81], [5.2, 8.4, 7.52], [5.52, 0.71, 8.79], [0.42, 2.87, 9.67], [1.12, 8.36, 0.1], [8.99, 7.29, 3.54], [5.43, 2.08, 4.23], [2.15, 5.92, 9.81], [8.41, 2.34, 9.92], [3.91, 4.75, 2.64], [2.06, 7.8, 7.43], [2.18, 3.52, 1.21], [7.15, 5.59, 5.36], [7.1, 8.91, 2.35], [7.67, 7.45, 7.26], [1.87, 9.54, 5.28], [6.48, 1.01, 0.75], [10.35, 0.13, 3.75], [2.16, 10.67, 1.39], [8.0, 10.52, 9.39], [7.65, 10.36, 7.01], [0.69, 8.72, 2.74], [6.72, 8.07, 4.92], [7.38, 5.06, 9.75], [10.4, 4.08, 2.39], [9.63, 2.39, 4.96], [9.52, 5.1, 4.8], [7.81, 3.73, 3.3], [9.33, 9.46, 0.96], [0.0, 4.45, 7.46], [1.25, 1.85, 2.83], [4.11, 3.81, 10.1], [7.52, 8.01, 10.1], [5.27, 10.18, 3.85], [4.4, 9.04, 10.75], [10.62, 6.74, 6.4], [7.86, 10.27, 4.19], [1.95, 1.9, 7.24], [10.6, 10.67, 6.89], [2.34, 5.1, 6.92], [7.6, 5.96, 1.43], [10.24, 1.47, 1.05], [4.07, 7.67, 5.24], [9.56, 8.91, 5.38], [4.76, 7.58, 2.59], [3.18, 0.95, 3.99], [4.44, 2.07, 1.76], [1.58, 6.19, 4.35], [2.43, 3.62, 4.89], [10.31, 6.8, 1.36], [5.28, 6.08, 0.32]], "Si": [[6.6, 9.28, 3.87], [6.62, 5.15, 0.44], [6.6, 4.52, 8.4], [4.65, 0.71, 4.62], [0.99, 7.6, 1.55], [3.46, 4.21, 6.1]], "Zr": [[1.36, 1.78, 0.48], [2.56, 9.8, 10.27], [7.98, 3.66, 5.4], [5.75, 8.02, 0.99], [8.48, 0.65, 0.38], [3.26, 5.12, 0.46], [0.73, 4.87, 5.46], [8.98, 0.43, 5.71], [6.46, 2.28, 2.44]]}}, "density": {"method": "The volume that VASP's r²SCAN+rVV10 gave after the learned potential's quench.", "known_error": "It was 4% from the measured density (root mean square) in 45 oxide glasses and dense films.", "g_per_cm3": 7.03}, "thermal_conductivity": {"method": "Calculated by the harmonic theory of Allen and Feldman, in r²SCAN+rVV10 without spin, by our plane-wave PAW DFT code. That relaxed the cell's atoms again at its volume, to 0.003 eV/Å, and found its force constants by perturbation theory, at 500 eV and Γ. They were interpolated to 4×4×4 wavevectors, with the long-ranged forces of the Born charges. A mode's diffusivity sums its couplings to the others by the heat flux, and we gave that sum's delta function a Gaussian's standard deviation of 1.2 meV, which is four spacings of the lower half of the modes. The modes have Bose–Einstein statistics, and the structure is frozen at every temperature. Anharmonicity, the long free paths of sound waves, any electrons' heat and a film's interfaces are left out.", "known_error": "It usually reads low, and it failed its check on films. For about 55 bulk oxide glasses at room temperature, it gave a median 0.8 of the measured value, and 0.65 to 1.1 for eight in ten. About a quarter of those were measured as diffusivities, which we multiplied by our own heat capacities. For 19 oxide and nitride films the median was 0.8 too, but that range was 0.5 to 1.6, and it predicted the changes between one laboratory's films no better than assuming none. In–Zn and In–Ga–Zn oxides read 0.45 to 0.75, and no oxide of Hf or Zr could be checked. Other temperatures are nearly unchecked, and the cold values can be much lower still, as Si₃N₄'s was at 100 K.", "at_300_k_w_per_m_k": 0.792, "along_x_y_and_z_at_300_k_w_per_m_k": [0.721, 0.807, 0.848], "by_temperature_w_per_m_k": {"100 K": 0.379, "150 K": 0.532, "200 K": 0.647, "250 K": 0.731, "300 K": 0.792, "400 K": 0.869, "500 K": 0.913, "600 K": 0.939}}, "dielectric_response": {"method": "Perturbation theory in r²SCAN+rVV10 by our DFT code, on a shifted 2×2×2 mesh, with the ions' part from the harmonic modes at Γ. One soft mode can dominate that part in a cell.", "known_error": "These weren't themselves checked against measurements. In 356 oxide cells both constants were a median 2% above those of a method in VASP, whose static constant erred by about 25% against measured oxides. That one was 1.6 to 1.8 times too high for five of nine films with much La or Zr, and only 0.4 to 0.6 of the four highest measured constants, those of Nb₂O₅, SrTa₂O₆, LaLuO₃ and a bismuth borate.", "electronic_dielectric_constant": 4.06, "static_dielectric_constant": 17.5, "mean_born_charges_e": {"Hf": 4.96, "O": -2.37, "Si": 3.55, "Zr": 5.07}}, "run_times": ["r²SCAN+rVV10 relaxation, perturbation theory with a field and Allen–Feldman sums in our DFT code (99 atoms): 618 s on 16 vCPUs (AMD EPYC)."]}